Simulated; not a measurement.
{"series": "the step X• + H₂S → X–SH + H (X is the site's own atom), at the dangling bonds in a stack of Si₄O₅N₂ on Si(001)", "what_changes": "the site", "about": "These values are gathered from the members' own records, and the series may have further members that aren't given here. A pair of members is compared in the methods that have both. The methods disagree on it if two put it in opposite orders, each by more than any stated margin, and it's otherwise too close to tell if one is within that margin. Signs are counted likewise. A percentage is null where the mean size is within the margin. Agreement between methods doesn't show that they're right.", "quantities": [{"quantity": "the barrier from the start, in eV", "methods_and_checks": ["Plane-wave PAW DFT, with waves that fade out about a cutoff of 510 eV and end at 561, the one k-point (¼, ¼, ¼) and 0.01 eV of Gaussian smearing. A learned potential proposed each route, and r²SCAN and HSE06 each relaxed its ends and its elastic band, unless a member's note says otherwise. The other hybrids are single points on HSE06's path, and the other functionals on r²SCAN's. Each member has its own lowest route, so the partner atoms can differ, as well as what the series changes. A route has a start and an end. Each is this route's own local minimum, with the reactants or the products side by side, and their lowest form can lie well under it. A site alone was relaxed once from the clean stack's structure, with no search for lower forms. Against 10 measured activation energies of H₂'s reaction with dangling bonds and of the H's loss, with zero-point terms, HSE06 was 0.35 eV off on average (16% of their size). That missed our marks, but beat predicting no change between like cases. The others' mean misses were: HISS 0.36 eV (17%), r²SCAN 0.39 eV (18%). At the Si and Ge of a channel, its barriers counted from H₂ in the gas were on average 0.33 eV too low (21%), and its energies to free an H atom 0.48 eV too high (18%). Some of the measured barriers count from H₂ dissolved in the oxide, which could move that first error by 0.1 eV (6%) either way. Those are all in Si, SiGe, SiC or SiO₂, and no other material's, passivant's or step's energy was checked."], "members": [{"member": "a dangling bond on Si, backed by two N and one O, at H148, 4.1 Å into the amorphous Si₄O₅N₂ from interface 1, Si(001) under Si₄O₅N₂", "note": "In HSE06 the program warned that an end may lie above its minimum, which would make the barrier from it too low. In HSE06 the end lies under 0.03 eV below the top, and so is hardly a minimum. In r²SCAN the end reacted as it relaxed, so it was relaxed again with S237–H239 held apart, at about a learned potential's distance. It is no minimum, and energies that count from it depend on that distance. In r²SCAN the program warned that the band's barrier is doubtful. In r²SCAN no point of the path is higher than its end, which stands for the top.", "HSE06": 1.81, "HISS": 1.89, "LC-ωPBE": 1.77, "r²SCAN": 1.89, "r²SCAN+rVV10": 1.88, "RPBE": 2.0}, {"member": "a dangling bond on Si, backed by two N and one O, at H150, 1.9 Å into the amorphous Si₄O₅N₂ from interface 1, Si(001) under Si₄O₅N₂", "HSE06": 0.64, "HISS": 0.67, "LC-ωPBE": 0.67, "r²SCAN": 0.6, "r²SCAN+rVV10": 0.59, "RPBE": 0.74}], "agreement": {"margin": 0.05, "all methods": {"on_each_member's_sign": {"agree": 2, "disagree": 0}, "on_each_pair's_order": {"agree": 1, "disagree": 0}}, "HISS against HSE06": {"on_each_member's_sign": {"agree": 2, "disagree": 0}, "on_each_pair's_order": {"agree": 1, "disagree": 0}, "mean_difference": 0.055, "mean_absolute_difference_as_percent_of_the_mean_size": 4.5, "mean_absolute_difference_in_changes_between_members_as_percent_of_their_mean_size": 4.3}, "LC-ωPBE against HSE06": {"on_each_member's_sign": {"agree": 2, "disagree": 0}, "on_each_pair's_order": {"agree": 1, "disagree": 0}, "mean_difference": -0.005, "mean_absolute_difference_as_percent_of_the_mean_size": 2.9, "mean_absolute_difference_in_changes_between_members_as_percent_of_their_mean_size": 6.0}, "r²SCAN against HSE06": {"on_each_member's_sign": {"agree": 2, "disagree": 0}, "on_each_pair's_order": {"agree": 1, "disagree": 0}, "mean_difference": 0.02, "mean_absolute_difference_as_percent_of_the_mean_size": 4.9, "mean_absolute_difference_in_changes_between_members_as_percent_of_their_mean_size": 10.3}, "r²SCAN+rVV10 against HSE06": {"on_each_member's_sign": {"agree": 2, "disagree": 0}, "on_each_pair's_order": {"agree": 1, "disagree": 0}, "mean_difference": 0.01, "mean_absolute_difference_as_percent_of_the_mean_size": 4.9, "mean_absolute_difference_in_changes_between_members_as_percent_of_their_mean_size": 10.3}, "RPBE against HSE06": {"on_each_member's_sign": {"agree": 2, "disagree": 0}, "on_each_pair's_order": {"agree": 1, "disagree": 0}, "mean_difference": 0.145, "mean_absolute_difference_as_percent_of_the_mean_size": 11.8, "mean_absolute_difference_in_changes_between_members_as_percent_of_their_mean_size": 7.7}}}, {"quantity": "the reverse barrier, in eV", "methods_and_checks": ["Plane-wave PAW DFT, with waves that fade out about a cutoff of 510 eV and end at 561, the one k-point (¼, ¼, ¼) and 0.01 eV of Gaussian smearing. A learned potential proposed each route, and r²SCAN and HSE06 each relaxed its ends and its elastic band, unless a member's note says otherwise. The other hybrids are single points on HSE06's path, and the other functionals on r²SCAN's. Each member has its own lowest route, so the partner atoms can differ, as well as what the series changes. A route has a start and an end. Each is this route's own local minimum, with the reactants or the products side by side, and their lowest form can lie well under it. A site alone was relaxed once from the clean stack's structure, with no search for lower forms. Against 10 measured activation energies of H₂'s reaction with dangling bonds and of the H's loss, with zero-point terms, HSE06 was 0.35 eV off on average (16% of their size). That missed our marks, but beat predicting no change between like cases. The others' mean misses were: HISS 0.36 eV (17%), r²SCAN 0.39 eV (18%). At the Si and Ge of a channel, its barriers counted from H₂ in the gas were on average 0.33 eV too low (21%), and its energies to free an H atom 0.48 eV too high (18%). Some of the measured barriers count from H₂ dissolved in the oxide, which could move that first error by 0.1 eV (6%) either way. Those are all in Si, SiGe, SiC or SiO₂, and no other material's, passivant's or step's energy was checked."], "members": [{"member": "a dangling bond on Si, backed by two N and one O, at H148, 4.1 Å into the amorphous Si₄O₅N₂ from interface 1, Si(001) under Si₄O₅N₂", "note": "In HSE06 the program warned that an end may lie above its minimum, which would make the barrier from it too low. In HSE06 the end lies under 0.03 eV below the top, and so is hardly a minimum. In r²SCAN the end reacted as it relaxed, so it was relaxed again with S237–H239 held apart, at about a learned potential's distance. It is no minimum, and energies that count from it depend on that distance. In r²SCAN the program warned that the band's barrier is doubtful. In r²SCAN no point of the path is higher than its end, which stands for the top.", "HSE06": 0.01, "HISS": 0.05, "LC-ωPBE": 0.07, "r²SCAN": 0.0, "r²SCAN+rVV10": 0.0, "RPBE": 0.0}, {"member": "a dangling bond on Si, backed by two N and one O, at H150, 1.9 Å into the amorphous Si₄O₅N₂ from interface 1, Si(001) under Si₄O₅N₂", "HSE06": 0.03, "HISS": 0.1, "LC-ωPBE": 0.13, "r²SCAN": 0.04, "r²SCAN+rVV10": 0.04, "RPBE": 0.0}], "agreement": {"margin": 0.05, "all methods": {"on_each_member's_sign": {"agree": 0, "disagree": 0, "too_close_to_tell": 2}, "on_each_pair's_order": {"agree": 0, "disagree": 0, "too_close_to_tell": 1}}, "HISS against HSE06": {"on_each_member's_sign": {"agree": 0, "disagree": 0, "too_close_to_tell": 2}, "on_each_pair's_order": {"agree": 0, "disagree": 0, "too_close_to_tell": 1}, "mean_difference": 0.055, "mean_absolute_difference_as_percent_of_the_mean_size": null, "mean_absolute_difference_in_changes_between_members_as_percent_of_their_mean_size": null}, "LC-ωPBE against HSE06": {"on_each_member's_sign": {"agree": 0, "disagree": 0, "too_close_to_tell": 2}, "on_each_pair's_order": {"agree": 0, "disagree": 0, "too_close_to_tell": 1}, "mean_difference": 0.08, "mean_absolute_difference_as_percent_of_the_mean_size": null, "mean_absolute_difference_in_changes_between_members_as_percent_of_their_mean_size": null}, "r²SCAN against HSE06": {"on_each_member's_sign": {"agree": 0, "disagree": 0, "too_close_to_tell": 2}, "on_each_pair's_order": {"agree": 0, "disagree": 0, "too_close_to_tell": 1}, "mean_difference": 0.0, "mean_absolute_difference_as_percent_of_the_mean_size": null, "mean_absolute_difference_in_changes_between_members_as_percent_of_their_mean_size": null}, "r²SCAN+rVV10 against HSE06": {"on_each_member's_sign": {"agree": 0, "disagree": 0, "too_close_to_tell": 2}, "on_each_pair's_order": {"agree": 0, "disagree": 0, "too_close_to_tell": 1}, "mean_difference": 0.0, "mean_absolute_difference_as_percent_of_the_mean_size": null, "mean_absolute_difference_in_changes_between_members_as_percent_of_their_mean_size": null}, "RPBE against HSE06": {"on_each_member's_sign": {"agree": 0, "disagree": 0, "too_close_to_tell": 2}, "on_each_pair's_order": {"agree": 0, "disagree": 0, "too_close_to_tell": 1}, "mean_difference": -0.02, "mean_absolute_difference_as_percent_of_the_mean_size": null, "mean_absolute_difference_in_changes_between_members_as_percent_of_their_mean_size": null}}}, {"quantity": "the reaction energy, in eV", "methods_and_checks": ["Plane-wave PAW DFT, with waves that fade out about a cutoff of 510 eV and end at 561, the one k-point (¼, ¼, ¼) and 0.01 eV of Gaussian smearing. A learned potential proposed each route, and r²SCAN and HSE06 each relaxed its ends and its elastic band, unless a member's note says otherwise. The other hybrids are single points on HSE06's path, and the other functionals on r²SCAN's. Each member has its own lowest route, so the partner atoms can differ, as well as what the series changes. A route has a start and an end. Each is this route's own local minimum, with the reactants or the products side by side, and their lowest form can lie well under it. A site alone was relaxed once from the clean stack's structure, with no search for lower forms. Against 10 measured activation energies of H₂'s reaction with dangling bonds and of the H's loss, with zero-point terms, HSE06 was 0.35 eV off on average (16% of their size). That missed our marks, but beat predicting no change between like cases. The others' mean misses were: HISS 0.36 eV (17%), r²SCAN 0.39 eV (18%). At the Si and Ge of a channel, its barriers counted from H₂ in the gas were on average 0.33 eV too low (21%), and its energies to free an H atom 0.48 eV too high (18%). Some of the measured barriers count from H₂ dissolved in the oxide, which could move that first error by 0.1 eV (6%) either way. Those are all in Si, SiGe, SiC or SiO₂, and no other material's, passivant's or step's energy was checked."], "members": [{"member": "a dangling bond on Si, backed by two N and one O, at H148, 4.1 Å into the amorphous Si₄O₅N₂ from interface 1, Si(001) under Si₄O₅N₂", "note": "In HSE06 the program warned that an end may lie above its minimum, which would make the barrier from it too low. In HSE06 the end lies under 0.03 eV below the top, and so is hardly a minimum. In r²SCAN the end reacted as it relaxed, so it was relaxed again with S237–H239 held apart, at about a learned potential's distance. It is no minimum, and energies that count from it depend on that distance. In r²SCAN the program warned that the band's barrier is doubtful. In r²SCAN no point of the path is higher than its end, which stands for the top.", "HSE06": 1.8, "HISS": 1.84, "LC-ωPBE": 1.71, "r²SCAN": 1.89, "r²SCAN+rVV10": 1.88, "RPBE": 2.0}, {"member": "a dangling bond on Si, backed by two N and one O, at H150, 1.9 Å into the amorphous Si₄O₅N₂ from interface 1, Si(001) under Si₄O₅N₂", "HSE06": 0.61, "HISS": 0.58, "LC-ωPBE": 0.53, "r²SCAN": 0.57, "r²SCAN+rVV10": 0.55, "RPBE": 0.74}], "agreement": {"margin": 0.05, "all methods": {"on_each_member's_sign": {"agree": 2, "disagree": 0}, "on_each_pair's_order": {"agree": 1, "disagree": 0}}, "HISS against HSE06": {"on_each_member's_sign": {"agree": 2, "disagree": 0}, "on_each_pair's_order": {"agree": 1, "disagree": 0}, "mean_difference": 0.005, "mean_absolute_difference_as_percent_of_the_mean_size": 2.9, "mean_absolute_difference_in_changes_between_members_as_percent_of_their_mean_size": 5.9}, "LC-ωPBE against HSE06": {"on_each_member's_sign": {"agree": 2, "disagree": 0}, "on_each_pair's_order": {"agree": 1, "disagree": 0}, "mean_difference": -0.085, "mean_absolute_difference_as_percent_of_the_mean_size": 7.1, "mean_absolute_difference_in_changes_between_members_as_percent_of_their_mean_size": 0.8}, "r²SCAN against HSE06": {"on_each_member's_sign": {"agree": 2, "disagree": 0}, "on_each_pair's_order": {"agree": 1, "disagree": 0}, "mean_difference": 0.025, "mean_absolute_difference_as_percent_of_the_mean_size": 5.4, "mean_absolute_difference_in_changes_between_members_as_percent_of_their_mean_size": 10.9}, "r²SCAN+rVV10 against HSE06": {"on_each_member's_sign": {"agree": 2, "disagree": 0}, "on_each_pair's_order": {"agree": 1, "disagree": 0}, "mean_difference": 0.01, "mean_absolute_difference_as_percent_of_the_mean_size": 5.8, "mean_absolute_difference_in_changes_between_members_as_percent_of_their_mean_size": 11.8}, "RPBE against HSE06": {"on_each_member's_sign": {"agree": 2, "disagree": 0}, "on_each_pair's_order": {"agree": 1, "disagree": 0}, "mean_difference": 0.165, "mean_absolute_difference_as_percent_of_the_mean_size": 13.7, "mean_absolute_difference_in_changes_between_members_as_percent_of_their_mean_size": 5.9}}}]}